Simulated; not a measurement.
{"formula": "Rb3CrCl6", "space_group": "R-3c", "property": "refractive index and optical absorption", "method": {"name": "r²SCAN+U+rVV10 by independent particles, moved to HSE06's gap, without excitons, local fields, phonons or spin–orbit coupling", "program": "dft", "known_error": "We have no test on magnets, and in our tests on 54 other crystals with direct gaps over 1.2 eV, it missed the refractive index measured below the gap by 3% on average."}, "notes": ["In a magnet one shift for all transitions is crude, and those within an ion's own shell, which colour many such crystals, are missing.", "The onsets share the error of HSE06's gap. In our tests on 44 magnetic insulators of 3d metals, HSE06 missed the measured gap, mostly an edge of absorption, by 0.7 eV on average, and was usually too wide.", "The remaining notes are on the crystal's structure and ground state.", "In our tests on five chlorides and bromides, the gap in r²SCAN with a U was up to 1.5 eV too narrow.", "r²SCAN+U+rVV10 can choose the wrong magnetic order, or give one to a crystal that really has none."], "caution": "The crystal's structure or ground state is in some doubt; see the notes after the results.", "structure": {"cell": {"a": 12.003, "c": 14.737}, "sites": [["Rb", "18e", 0.3579, 0, 0.25], ["Cr", "6b", 0, 0, 0], ["Cl", "36f", 0.0166, 0.1683, 0.4059]], "relaxed_in": "r²SCAN+U+rVV10 (U = 1 eV on Cr)", "starting_structure": "a guess, made by putting other elements into another crystal's structure, and relaxing or resizing it with learned potentials"}, "values": {"refractive_index_at_long_wavelengths": 1.66, "electronic_permittivity": 2.75, "refractive_index_at_589_nm": 1.69, "refractive_index_at_589_nm_by_polarisation": {"across c": 1.69, "along c": 1.68}, "birefringence_at_long_wavelengths": 0.007, "birefringence_at_589_nm": 0.007, "abbe_number": 30, "onset_of_direct_absorption_at_1_per_μm_eV": 4.35, "onset_above_band_gap_eV": 0.15, "onset_of_direct_absorption_at_10_per_μm_eV": 4.77, "direct_absorption_at_589_nm_per_μm": 0, "efficiency_of_an_ideal_solar_cell_0.5_μm_thick_by_direct_absorption_percent": 0.0}, "ground_state": {"method": "r²SCAN+U+rVV10", "program": "dft", "energy_above_hull_meV_per_atom": 9, "magnetic_order": "ferromagnetic", "kind_of_order_is_decided_in_this_method": false}, "notes_on_the_results": {"notes": ["Every transition is moved up by 1.19 eV, which makes the least direct gap 4.25 eV, as in HSE06. The band gap in HSE06 is 4.20 eV, and without a phonon or the flip of a spin nothing is absorbed between the two.", "The transition across r²SCAN+U+rVV10's least direct gap, at Γ, is forbidden or nearly so: its Kane energy 2|p|²/m is under 0.01 eV. The first transition at that point whose mean Kane energy is 1 eV or more lies 0.72 eV higher.", "The polarisations' onsets lie close together: their spread, from where one reaches 1 per μm to where all do, is 0.02 eV.", "Up to 11 eV, the mean ε₂, smoothed by 0.1 eV, has peaks of 1.6 at 4.9 eV, 5.8 at 6.5 eV, 2.3 at 8.0 eV and 2.1 at 9.7 eV.", "The remaining notes are on the crystal's structure and ground state.", "An estimate puts this formula's other structure higher. It rests on a stored DFT result in the DFT code's r²SCAN+U, shifted by a fit to the scale of the DFT code's r²SCAN+U+rVV10. Only the shift depends on a structure that a learned potential relaxed.", "The magnetic order is undecided, since the lowest states are too close to rank with confidence. The spins lie 7.4 Å or more apart and hardly couple, so they would be paramagnetic at all but the lowest temperatures.", "The gap depends on the order: in r²SCAN+U+rVV10 and on the same k-points, another state, with opposed spins and no net moment, has a gap that is 0.09 eV wider."]}, "run_times": {"this_property": ["HSE06 single point with band energies (20 atoms, 3×3×3 k-mesh, bands at 3 k-points, spin-polarised): 59 s on 16 vCPUs (AMD EPYC).", "r²SCAN+U+rVV10 single point with independent-particle optics (20 atoms, 128 k-points, 203 bands, k·p interpolation between the k-points, spin-polarised): 61 s on 16 vCPUs (AMD EPYC).", "r²SCAN+U+rVV10 single point with independent-particle optics (20 atoms, 128 k-points, 1 k-point for the optics, 55 empty bands, spin-polarised): 92 s on 16 vCPUs (Intel Xeon).", "Together these used 57 vCPU-minutes."]}}